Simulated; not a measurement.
{"formula": "LiAcOTe", "space_group": "P4/nmm", "property": "effective masses", "method": {"name": "r²SCAN without spin–orbit coupling or phonons, as the bare bands' conductivity masses, averaged over each edge's carriers at 300 K", "program": "The DFT code and BoltzTraP2 26.3.1", "known_error": "In our tests against HSE06 with spin–orbit coupling, r²SCAN's mean masses were 8% off for the electrons of 12 semiconductors and 13% off for the holes of nine, which were mostly too light."}, "notes": ["A carrier's mass is the harmonic mean over directions.", "The distance to the next band is the least at one k-point, among the states within 0.1 eV of the edge.", "Spin–orbit coupling on its heavy atoms can change the masses markedly.", "The remaining notes are on the crystal's structure and ground state.", "The gap in r²SCAN is typically 20 to 30% too narrow, by our tests.", "With spin–orbit coupling a gap in r²SCAN is usually too narrow, so it needn't be nearer the real one than the gap without."], "structure": {"origin_choice": 2, "cell": {"a": 4.345, "c": 9.855}, "sites": [["Li", "2a", 0.75, 0.25, 0], ["Ac", "2c", 0.25, 0.25, 0.3757], ["O", "2b", 0.75, 0.25, 0.5], ["Te", "2c", 0.25, 0.25, 0.8257]], "relaxed_in": "r²SCAN", "starting_structure": "a calculated one from the Alexandria database"}, "values": {"electron_mass_mₑ": 0.39, "electron_masses_by_direction_mₑ": {"in the ab plane": 0.31, "along c": 0.83}, "electron_density_of_states_mass_mₑ": 0.42, "effective_density_of_conduction_states_at_300_K_per_cm3": 6.9e+18, "conduction_bottom_at": "Γ", "distance_to_the_next_conduction_band_eV": 0.58, "hole_mass_mₑ": 0.65, "hole_masses_by_direction_mₑ": {"in the ab plane": 0.48, "along c": 2.1}, "hole_density_of_states_mass_mₑ": 2.7, "effective_density_of_valence_states_at_300_K_per_cm3": 1.1e+20, "valence_top_at": "Γ", "distance_to_the_next_valence_band_eV": 0.0}, "ground_state": {"method": "r²SCAN", "program": "dft", "energy_above_hull_meV_per_atom": 0, "magnetic_order": "none"}, "notes_on_the_results": {"notes": ["Two bands meet at the valence top, to within 5 meV."]}, "run_times": {"this_property": ["r²SCAN single point with band energies, 2 runs (8 atoms, 64 k-points): 6 s (bands at 1 k-point) and 10 s (bands at 40 k-points) on 4 vCPUs (AMD EPYC).", "r²SCAN single point with band energies, 5 runs (8 atoms, 64 k-points): from 10 s (bands at 176 k-points) to 13 s (bands at 320 k-points) on 16 vCPUs (AMD EPYC), summing to 56 s.", "BoltzTraP2, band interpolation and Boltzmann transport (8 atoms, 5 bands, 686 irreducible k-points): 20 s on 4 vCPUs (AMD EPYC).", "Together these used 17 vCPU-minutes."]}}